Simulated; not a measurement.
{"formula": "C12H14Br2N2PdS", "space_group": "P-1", "property": "spin–orbit splittings at the band edges", "method": {"name": "r²SCAN with spin–orbit coupling", "program": "dft", "known_error": "In our tests on 11 semiconductors with no atom heavier than tellurium, r²SCAN's split-off energies were typically 5% under the measured ones (in Carrier and Wei, arXiv:cond-mat/0403409), while its gaps are usually too narrow, and its spin splittings have had only one test against measurement (Sakano et al., arXiv:1205.3005)."}, "notes": ["The bands, and so the gap, were made self-consistent with spin–orbit coupling, with no atom moved.", "The crystal has an inversion, which with time reversal keeps every level twofold, so no band's spins are split.", "Coordinates of k are in the reciprocal axes of the conventional cell.", "The remaining notes are on the crystal's structure and ground state.", "In a crystal of molecules, the gap in r²SCAN+rVV10 was typically 35 to 45% narrower than by G₀W₀ in our tests."], "values": {"r²SCAN_gap_without_the_coupling_eV": 2.57, "r²SCAN_gap_with_the_coupling_eV": 2.53, "valence_top_at": "near k = (0.25, −0.33, 0.33)", "conduction_bottom_at": "zone-boundary point k = (0.5, −0.5, 0)", "valence_spin_splitting_meV": 0, "valence_spin_splitting_coefficient_α_eV_Å": 0, "conduction_spin_splitting_meV": 0, "conduction_spin_splitting_coefficient_α_eV_Å": 0}, "structure": {"cell": {"a": 8.357, "b": 9.579, "c": 9.785, "alpha": 106.86, "beta": 104.1, "gamma": 102.15}, "sites": [["N", "2i", 0.0951, 0.3482, 0.3318], ["N", "2i", 0.3264, 0.5401, 0.4333], ["H", "2i", 0.0312, 0.8881, 0.782], ["H", "2i", 0.066, 0.7707, 0.8888], ["H", "2i", 0.049, 0.3371, 0.5369], ["H", "2i", 0.0683, 0.8932, 0.1968], ["H", "2i", 0.0952, 0.0891, 0.4386], ["H", "2i", 0.1677, 0.7708, 0.748], ["H", "2i", 0.2721, 0.0899, 0.6797], ["H", "2i", 0.3477, 0.5845, 0.6672], ["H", "2i", 0.3705, 0.8777, 0.091], ["H", "2i", 0.365, 0.7012, 0.9573], ["H", "2i", 0.4432, 0.9052, 0.6796], ["H", "2i", 0.4488, 0.2774, 0.4442], ["H", "2i", 0.5071, 0.7658, 0.144], ["H", "2i", 0.5047, 0.6541, 0.3566], ["Pd", "2i", 0.2416, 0.4222, 0.1011], ["C", "2i", 0.0517, 0.7786, 0.7781], ["C", "2i", 0.1295, 0.3943, 0.4863], ["C", "2i", 0.1522, 0.8982, 0.3031], ["C", "2i", 0.1667, 0.0071, 0.4384], ["C", "2i", 0.2164, 0.4378, 0.2988], ["C", "2i", 0.2429, 0.7916, 0.3033], ["C", "2i", 0.2676, 0.008, 0.5745], ["C", "2i", 0.2747, 0.5162, 0.5506], ["C", "2i", 0.3519, 0.7959, 0.4393], ["C", "2i", 0.3606, 0.9037, 0.5742], ["C", "2i", 0.3825, 0.7632, 0.0747], ["C", "2i", 0.4487, 0.6812, 0.4471], ["S", "2i", 0.2072, 0.6585, 0.119], ["Br", "2i", 0.2514, 0.3893, 0.8399], ["Br", "2i", 0.2855, 0.17, 0.0834]], "relaxed_in": "r²SCAN+rVV10", "starting_structure": "a measured one from the Crystallography Open Database"}, "ground_state": {"method": "r²SCAN+rVV10", "program": "dft", "energy_above_hull_meV_per_atom": 229, "magnetic_order": "none"}, "notes_on_the_results": {"notes": ["Without the coupling, neither edge is a threefold level that lies clear of the other bands, so no split-off energy is given."]}, "run_times": {"this_property": ["r²SCAN single point, 2 runs (64 atoms): 16 s (18 k-points) and 86 s (80 k-points) on 16 vCPUs (Intel Xeon).", "r²SCAN single point with band energies, 2 runs (64 atoms, 18 k-points): 33 s (bands at 77 k-points) and 58 s (bands at 39 k-points) on 16 vCPUs (Intel Xeon).", "r²SCAN+SOC single point with band energies (64 atoms, 18 k-points, with a search for the band edges over many further k-points): 37 s on 16 vCPUs (Intel Xeon).", "Together these used 61 vCPU-minutes."]}}